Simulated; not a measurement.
{"property": "formation energy and charge levels of a defect in a 2D semiconductor or insulator", "host": "monolayer HfS₂ (1T)", "formula": "HfS2", "defect": "an adatom of Pd", "symbol": "Pd_ad", "series": ["Adatoms on monolayer HfS₂, with what is put in changing", "Monolayers with Pd as an adatom, with the host changing"], "method": "Plane-wave PAW DFT in our DFT code, on a free-standing monolayer that repeats only in its plane, with no symmetry and no vibrations. r²SCAN+rVV10 made 108 rough relaxations in a cell of 36 sites at one k-point, from different sites, remade bonds, random moves and net spins, and from the lowest neutral shapes among 120 relaxations in the learned potential PET-MAD and in another. r²SCAN+rVV10 relaxed the lowest few at each charge in the main cell of 108 sites at Γ, and HSE06, which has no dispersion here, relaxed the lowest few of those, and each charge's shape at the next. r²SCAN+rVV10 also tried HSE06's lowest. rev-vdW-DF2 relaxed only r²SCAN+rVV10's lowest, or failing that HSE06's. Each of these three functionals has its own lattice, which is held. Forces were brought under 0.025 eV/Å. The charges from −2 to +2 were tried. The screened hybrid is a single point on HSE06's structure. It is r²SCAN with a share of exact exchange that follows the sheet's calculated screening, from 10% at short range to 100% at long range. Spin–orbit coupling is only in the values that name it, which are single points with any moment along the normal. Each listed charge's lowest state in the main cell was tested by our DFT code's search for lower electronic states. A charged cell is corrected to a lone defect by our own form of the dielectric-slab correction (after Komsa and others, Phys. Rev. X 4, 031044), with r²SCAN+rVV10's static polarisabilities and the far atoms' potentials. VASP 6.6.1 repeated r²SCAN+rVV10's structures as single points.", "lab_check_and_known_error": "This kind missed its lab check for levels, sites and ionisation energies, and passed it for the type of doping. The levels were measured by tunnelling in Mo and W dichalcogenides on substrates, while these sheets are free, and are themselves uncertain by 0.1 to 0.35 eV. With spin–orbit shifts added, HSE06's one-electron levels missed 21 measured depths by 0.30 eV on average (14% of the gap, against a mark of 10%), mostly by being shallower, and ordered 87% of clearly different pairs rightly. Its charge transition levels missed 12 by 0.29 eV (15%), the screened hybrid's by 0.27 (14%), and both ordered only 55% rightly. HSE06 had the measured type of doping in 24 of 26 cases, and the site, shape or spin in 10 of 14, some of them measured on thicker crystals, and two hosts' ionisation energies missed by 3% on average. Before doubtful measurements were set aside those were 25 of 29, 10 of 15 and, for three hosts, 6%. No formation energy was checked against a measurement. In r²SCAN+rVV10, and mostly in Mo and W dichalcogenides, a cell about twice as large moved formation energies and levels by 0.02 eV on average (under 1% of the mean energy or gap), though a shallow carrier's can move by 0.2. In that functional VASP repeated 49 formation energies to 0.02 eV on average (0.7% of their mean size), and 99 levels to under 0.01 eV (0.3% of the gap). In 59 cases from across this kind, a search with three times the starts found an HSE06 state that was over 0.1 eV lower (4% of a typical gap) at 10 of 195 charges, by up to 0.85 eV, though at none in a Mo or W dichalcogenide.", "definitions": "A defect counts as named while its guests stay near their sites and no other atom leaves its own by most of a bond. Other defects of the same atoms, such as swaps, weren't searched in full. Charge transition levels are thermodynamic, between the lowest shapes and spins found at each charge, and include the weakly screened energy of charging a sheet in vacuum. Of the band gaps, only the screened hybrid's and G₀W₀'s have that energy too, so a level just beyond another method's edge (a negative depth) can be inside a free sheet's gap. The screened hybrid's depths can be a few tenths of an eV too large, as its gap is mostly wider than G₀W₀'s and lacks spin–orbit coupling. A substrate or a dielectric would narrow the gap, and make donors and acceptors shallower. A carrier spreads over the cell if its mean weight on the outer half of the atoms is over 60% of that on all. A charge that is only such a carrier isn't counted, and a method that doesn't hold a charge has no value for its levels. A defect that is positive at mid-gap acts as a donor, and one that is negative as an acceptor, while a neutral one may still be a deep trap. There two charges are given where a level lies within 0.1 eV, and a neutral defect's spread carrier counts as given up. The screening length is 2π times the in-plane polarisability. One-electron levels are Kohn–Sham eigenvalues above that method's valence band, aligned by the far atoms with no charge correction. They're among the ten bands on either side of the last filled one, less those that spread over the cell. Without spin or spin–orbit coupling each holds two electrons. HSE06's solid reservoirs have r²SCAN+rVV10's cells, which are scaled to its own minimum unless they hold layers, chains or molecules. In a limit that is rich in one of the host's elements, the monolayer sets the other's, and no further compound is considered. A method in which the monolayer is unstable against its elements has no such limits. Heights count from the bent sheet, and nearest atoms are in Å from the defect's middle, with z along the normal. Moments are Hirshfeld's. A small v is a vacancy.", "notes": ["HSE06 suits metals poorly, so its formation energies that rest on metallic Pd are less sure, though the levels don't rest on that. In HSE06, r²SCAN+rVV10 and rev-vdW-DF2 that metal has a cohesion of about 3.0, 4.4 and 4.0 eV an atom.", "Pd_ad(+2) is counted, in r²SCAN+rVV10 and the runs that start from it, with another shape. There: One Pd lies 0.72 Å beyond the sheet's outer plane of atoms, in line with a site of S on the sheet's far side along the normal, with 3 S at 2.32 Å and 3 Hf at 3.02 Å.", "Pd_ad(+1) is counted, in r²SCAN+rVV10 and the runs that start from it, with another shape. There: One Pd lies 0.70 Å beyond the sheet's outer plane of atoms, in line with a site of S on the sheet's far side along the normal, with 3 S at 2.34 Å and 3 Hf at 2.96 (×2) and 2.99 Å.", "At the charge -1, HSE06 didn't hold a further electron at the defect.", "At the charge -2, r²SCAN+rVV10 didn't hold a further electron at the defect."], "host_values": {"lattice_constants_Å": {"HSE06": [3.649], "r²SCAN+rVV10": [3.633], "rev-vdW-DF2": [3.629]}, "bonds_in_HSE06_Å": {"Hf–S": [2.55]}, "band_gap_eV": {"HSE06": 2.18, "screened hybrid": 3.05, "r²SCAN+rVV10": 1.63, "rev-vdW-DF2": 1.22, "r²SCAN+rVV10 with spin–orbit coupling": 1.56, "G₀W₀ from r²SCAN, on HSE06's structure": 3.04}, "valence_band_from_the_vacuum_eV": {"HSE06": -7.06, "screened hybrid": -7.5, "r²SCAN+rVV10": -6.71, "rev-vdW-DF2": -6.52, "r²SCAN+rVV10 with spin–orbit coupling": -6.64}, "static_screening_length_in_r²SCAN+rVV10_Å": 101.8, "carriers_trapped_by_the_perfect_sheet": {"about": "In the same cells and methods, the sheet with no defect was searched for a pair of holes or of electrons that traps itself, from joined atoms and broken bonds, and in HSE06 for a single carrier, from a few distortions. A positive depth means that they are lower trapped than in the band, and a negative one that the state is metastable. No barrier to trapping was calculated, and none of this was checked against a measurement.", "states": [{"carriers": "two holes", "structure_in_HSE06": "Of the host's atoms, these have drawn together: S–S from 3.65 to 2.09 Å. Of the host's atoms, these have drawn apart: Hf–S from 2.55 to 3.66 Å (×2). The sheet bends by 0.2 Å across the cell.", "transition": "(+2/0)", "above_the_valence_band_eV": {"HSE06": -0.27, "screened hybrid": 0.06, "r²SCAN+rVV10": -0.7}}]}, "formation_energy_eV_per_formula_unit": {"HSE06": -5.32, "r²SCAN+rVV10": -5.21, "rev-vdW-DF2": -4.72}}, "formation_energy_when_neutral_eV": {"from fcc Pd": {"HSE06": 0.22, "r²SCAN+rVV10": 0.74, "rev-vdW-DF2": 0.61, "r²SCAN+rVV10 in VASP": 0.73}}, "energy_released_as_the_free_neutral_atom_joins_the_sheet_eV": {"HSE06": 2.73, "r²SCAN+rVV10": 3.68, "rev-vdW-DF2": 3.41}, "charge_with_the_Fermi_level_at_mid_gap": {"HSE06": "0", "screened hybrid": "0", "r²SCAN+rVV10": "0", "rev-vdW-DF2": "0"}, "charges_stable_within_the_gap": {"HSE06": [1, 0], "screened hybrid": [2, 1, 0]}, "charge_transition_levels": [{"transition": "(+2/+1)", "caution": "Some of these results are doubtful; see the notes after them.", "from_the_vacuum_eV": {"HSE06": -7.26, "screened hybrid": -7.21, "r²SCAN+rVV10": -7.1, "r²SCAN+rVV10 with spin–orbit coupling": -7.1, "r²SCAN+rVV10 in VASP": -7.11}, "above_the_valence_band_eV": {"HSE06": -0.21, "screened hybrid": 0.28, "r²SCAN+rVV10": -0.39, "r²SCAN+rVV10 with spin–orbit coupling": -0.46}, "below_the_conduction_band_eV": {"HSE06": 2.39, "screened hybrid": 2.77, "r²SCAN+rVV10": 2.02, "r²SCAN+rVV10 with spin–orbit coupling": 2.02}, "notes_on_the_results": {"caution": ["The defect overlaps its images, so this value depends on the cell's size. In r²SCAN+rVV10 it moves by -0.24 eV from Γ to the zone's boundary. In HSE06 the perfect sheet's own level for trapped holes is deeper than this one or within 0.2 eV of it, so in this step the defect holds them little better, if at all. At the charge +2, r²SCAN+rVV10 has another shape or spin than HSE06, and rev-vdW-DF2 starts from that. At the charge +1, r²SCAN+rVV10 has another shape or spin than HSE06, and rev-vdW-DF2 starts from that."]}}, {"transition": "(+1/0)", "caution": "Some of these results are doubtful; see the notes after them.", "from_the_vacuum_eV": {"HSE06": -6.81, "screened hybrid": -6.92, "r²SCAN+rVV10": -6.71, "r²SCAN+rVV10 with spin–orbit coupling": -6.69, "r²SCAN+rVV10 in VASP": -6.72}, "above_the_valence_band_eV": {"HSE06": 0.24, "screened hybrid": 0.58, "r²SCAN+rVV10": 0.0, "r²SCAN+rVV10 with spin–orbit coupling": -0.05}, "below_the_conduction_band_eV": {"HSE06": 1.94, "screened hybrid": 2.48, "r²SCAN+rVV10": 1.62, "r²SCAN+rVV10 with spin–orbit coupling": 1.61}, "notes_on_the_results": {"caution": ["At the charge +1, r²SCAN+rVV10 has another shape or spin than HSE06, and rev-vdW-DF2 starts from that."]}}], "agreement_of_the_methods": "HSE06, r²SCAN+rVV10 and rev-vdW-DF2 agree on the sign of the formation energy from the elements, and span 0.52 eV, or 70% of the largest. HSE06, screened hybrid, r²SCAN+rVV10 and rev-vdW-DF2 agree on its charge at mid-gap. From the vacuum, the 3 functionals' (+2/+1) levels span 0.16 eV, or 7% of HSE06's gap. From the vacuum, the 3 functionals' (+1/0) levels span 0.21 eV, or 10% of HSE06's gap.", "states": [{"charge": 2, "method": "HSE06", "net_spin_μB": 2, "structure": "One Pd lies 1.20 Å beyond the sheet's outer plane of atoms, in line with a site of Hf along the normal, with 3 S at 2.37 Å and 1 Hf at 2.94 Å. The sheet bends by 0.2 Å across the cell.", "largest_moments_μB": ["Pd 1.01", "S 0.20", "S 0.20", "S 0.20"], "Bader_charges_e": ["Pd +0.53"], "one_electron_levels_in_the_gap_eV": {"HSE06": ["0.89 (×2): down, empty, 46% on Pd, 45% on S, 9% on Hf"], "r²SCAN+rVV10 with spin–orbit coupling": ["0.13: empty", "0.17: empty"]}, "charge_correction_eV": 2.07, "nearest_atoms": ["Pd 0.00 0.00 2.50", "S 0.00 2.04 1.30", "S 1.77 -1.02 1.29", "S -1.77 -1.02 1.29", "Hf 0.00 0.00 -0.45"], "next_states_found": [{"higher_by_eV": {"HSE06": 0.17}, "net_spin_μB": 2, "structure": "One Pd lies 1.21 Å beyond the sheet's outer plane of atoms, in line with a site of S on the sheet's far side along the normal, with 3 S at 2.37 Å and 3 Hf at 3.51 Å. The sheet bends by 0.2 Å across the cell."}, {"higher_by_eV": {"HSE06": 0.23}, "net_spin_μB": 0, "structure": "One Pd lies 0.87 Å beyond the sheet's outer plane of atoms, in line with a site of S on the sheet's far side along the normal, with 3 S at 2.32 Å and 3 Hf at 3.18 (×2) and 3.20 Å."}]}, {"charge": 1, "method": "HSE06", "net_spin_μB": 1, "structure": "One Pd lies 1.25 Å beyond the sheet's outer plane of atoms, in line with a site of Hf along the normal, with 3 S at 2.38 (×2) and 2.60 Å and 1 Hf at 2.82 Å.", "largest_moments_μB": ["Pd 0.68", "S 0.10", "S 0.10"], "Bader_charges_e": ["Pd +0.38"], "one_electron_levels_in_the_gap_eV": {"HSE06": ["1.47: down, empty, 58% on Pd, 31% on S, 11% on Hf"], "r²SCAN+rVV10 with spin–orbit coupling": ["0.09: filled", "0.19: empty"]}, "charge_correction_eV": 0.55, "nearest_atoms": ["Pd 0.00 0.00 2.63", "S -0.07 2.04 1.40", "S 1.73 -1.10 1.41", "S -1.97 -1.15 1.38", "Hf -0.13 -0.09 -0.19"], "next_states_found": [{"higher_by_eV": {"HSE06": 0.01}, "net_spin_μB": 1, "structure": "One Pd lies 0.86 Å beyond the sheet's outer plane of atoms, in line with a site of S on the sheet's far side along the normal, with 3 S at 2.35 (×2) and 2.39 Å and 3 Hf at 3.06, 3.10 and 3.17 Å."}]}, {"charge": 0, "method": "HSE06", "net_spin_μB": 0, "structure": "One Pd lies 0.69 Å beyond the sheet's outer plane of atoms, in line with a site of S on the sheet's far side along the normal, with 3 S at 2.36 Å and 3 Hf at 2.92 Å. The sheet bends by 0.1 Å across the cell.", "Bader_charges_e": ["Pd -0.02"], "one_electron_levels_in_the_gap_eV": {"HSE06": ["0.13 (×2): filled, 77% on S, 15% on Pd, 8% on Hf"], "r²SCAN+rVV10 with spin–orbit coupling": ["0.08 (×2): filled", "0.13 (×2): filled"]}, "nearest_atoms": ["Pd 0.00 0.00 2.25", "S 1.97 1.14 1.61", "S 0.00 -2.28 1.61", "S -1.97 1.14 1.61", "Hf 1.81 -1.05 0.22", "Hf 0.00 2.10 0.22", "Hf -1.82 -1.05 0.22", "S 0.00 0.00 -1.24"], "next_states_found": [{"higher_by_eV": {"HSE06": 0.48}, "net_spin_μB": 0, "structure": "One Pd lies 1.08 Å beyond the sheet's outer plane of atoms, in line with a site of Hf along the normal, with 3 S at 2.45 Å and 1 Hf at 2.55 Å."}]}], "lowest_neutral_shapes_of_the_search": [{"method": "r²SCAN+rVV10, roughly, in the small cell", "above_the_lowest_eV": 0.0, "net_spin_μB": 0, "structure": "One Pd lies 0.66 Å beyond the sheet's outer plane of atoms, in line with a site of S on the sheet's far side along the normal, with 3 S at 2.35 Å and 3 Hf at 2.90 Å."}, {"method": "r²SCAN+rVV10, roughly, in the small cell", "above_the_lowest_eV": 0.5, "net_spin_μB": 0, "structure": "One Pd lies 1.03 Å beyond the sheet's outer plane of atoms, in line with a site of Hf along the normal, with 3 S at 2.41 Å and 1 Hf at 2.55 Å."}], "run_times": ["r²SCAN+rVV10 single point in our DFT code (36 atoms): 14 s on 4 vCPUs (AMD EPYC).", "r²SCAN+rVV10 rough relaxations of the search, up to eight in turn, in our DFT code, 18 runs (37 atoms): 106 to 1,292 s each on 4 vCPUs (AMD EPYC, Intel Xeon).", "relaxations with a learned potential, and not DFT (37 atoms): 11 s on one shared H100.", "relaxations with the learned potential PET-MAD, and not DFT (37 atoms): 101 s on 16 vCPUs (AMD EPYC).", "r²SCAN+rVV10 single point in our DFT code, 5 runs (108 to 109 atoms): 43 to 326 s each on 16 vCPUs (AMD EPYC, Intel Xeon).", "r²SCAN+rVV10 relaxation in our DFT code, 9 runs (109 atoms): 66 to 340 s each on 16 vCPUs (AMD EPYC, Intel Xeon).", "HSE06 single point in our DFT code (108 atoms): 17 s on one H200.", "HSE06 relaxation in our DFT code, 6 runs (109 atoms): 12 to 28 s each on one H200.", "HSE06 relaxation in our DFT code, 3 runs (109 atoms): 260 to 739 s each on 16 vCPUs (AMD EPYC, Intel Xeon).", "HSE06 relaxation in our DFT code, 2 runs (109 atoms): 28 to 32 s each on one H100.", "HSE06 search for a lower electronic state in our DFT code, 3 runs (109 atoms): 32 to 44 s each on one H200.", "r²SCAN+rVV10 search for a lower electronic state in our DFT code, 5 runs (109 atoms): 159 to 845 s each on 16 vCPUs (AMD EPYC, Intel Xeon).", "screened hybrid single point in our DFT code (108 atoms): 38 s on one H200.", "screened hybrid single point with a search for a lower electronic state in our DFT code, 3 runs (109 atoms): 43 to 119 s each on one H200.", "rev-vdW-DF2 single point in our DFT code (108 atoms): 30 s on 16 vCPUs (AMD EPYC).", "rev-vdW-DF2 relaxation with a search for a lower electronic state in our DFT code, 3 runs (109 atoms): 77 to 266 s each on 16 vCPUs (AMD EPYC, Intel Xeon).", "r²SCAN+rVV10 spin–orbit single point in our DFT code (108 atoms): 22 s on one H100.", "r²SCAN+rVV10 spin–orbit single point with a search for a lower electronic state in our DFT code (109 atoms): 35 s on one H100.", "HSE06 search for a lower electronic state in our DFT code, in which at least one calculation stopped for want of memory (109 atoms): 3,698 s on 16 vCPUs (Intel Xeon).", "HSE06 search for a lower electronic state in our DFT code (109 atoms): 1,005 s on 60 vCPUs (AMD EPYC).", "r²SCAN+rVV10 spin–orbit single point with a search for a lower electronic state in our DFT code, 2 runs (109 atoms): 18 to 41 s each on one H200."]}